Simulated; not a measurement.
{"formula": "LaYMg6", "space_group": "R-3m", "property": "electric field gradients and quadrupole couplings", "method": {"name": "r²SCAN", "program": "dft", "known_error": "In our tests on 74 crystals, 83 quadrupole couplings of various elements lay typically 10% from the measured ones, and within 25% four times in five, though small ones can be far off."}, "notes": ["The gradients are for atoms at rest. Vzz is the tensor's principal value of largest size. A coupling is the size of eQVzz/h, for the isotope's tabulated quadrupole moment Q (Stone, IAEA, INDC(NDS)-0833, 2021). A site's number counts its element's sites in the structure's order."], "caution": "Some of these results are doubtful; see the notes after them.", "values": {"sites": {"La": {"Vzz_1e21_V_per_m2": 0.82, "asymmetry": 0.0, "Vzz_axis": "along c (towards a neighbouring Mg)", "isotope": "139La", "quadrupole_coupling_size_MHz": 4.1, "highest_NQR_line_MHz": 0.879}, "Y": {"Vzz_1e21_V_per_m2": -0.14, "asymmetry": 0.0}, "Mg1": {"Vzz_1e21_V_per_m2": 0.22, "asymmetry": 0.0, "isotope": "25Mg", "quadrupole_coupling_size_MHz": 1.07, "highest_NQR_line_MHz": 0.322}, "Mg2": {"Vzz_1e21_V_per_m2": 0.0}, "Mg3": {"Vzz_1e21_V_per_m2": -0.2, "asymmetry": 0.0, "isotope": "25Mg", "quadrupole_coupling_size_MHz": 0.943, "highest_NQR_line_MHz": 0.283}}}, "structure": {"cell": {"a": 5.229, "c": 25.738}, "sites": [["La", "3a", 0, 0, 0], ["Y", "3b", 0, 0, 0.5], ["Mg", "6c", 0, 0, 0.1268], ["Mg", "6c", 0, 0, 0.2487], ["Mg", "6c", 0, 0, 0.3775]], "relaxed_in": "r²SCAN", "starting_structure": "a calculated one from the Materials Project"}, "ground_state": {"method": "r²SCAN", "program": "dft", "energy_above_hull_meV_per_atom": 4, "magnetic_order": "none"}, "notes_on_the_results": {"notes": ["At Mg2, Vzz is under 0.005 in size, and is counted as zero.", "At Y, Mg1 and Mg3, a coarser mesh of k-points may change the gradient by up to a quarter, or by 0.04 × 10²¹ V/m² where it is small.", "The remaining notes are on the crystal's structure and ground state.", "Learned potentials relaxed some other structures of this formula and put them higher, and DFT didn't calculate them, so one may still be lower."]}, "run_times": {"this_property": ["r²SCAN single point with electric field gradients (8 atoms, 2,048 k-points): 11 s on 16 vCPUs (AMD EPYC).", "r²SCAN single point with electric field gradients (8 atoms, 864 k-points): 12 s on 4 vCPUs (AMD EPYC).", "Together these used 3.7 vCPU-minutes."]}}